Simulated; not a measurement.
{"formula": "NiCoPd2Te6", "space_group": "R3", "property": "magnetic ordering temperature, exchange couplings and magnons", "method": {"name": "r²SCAN linear response, with a classical Monte Carlo", "program": "The DFT code and UppASD 6.0.2"}, "notes": ["The spins are turned slightly, with all the electrons free to relax, and the energy is mapped on E = −Σ J e·e over pairs of unit vectors, so a positive J favours parallel spins.", "The Curie–Weiss temperature is much rougher than an ordering temperature, and can have the wrong sign where couplings compete.", "A coupling's neighbours are the number of such pairs that an atom of its first site has, on average.", "The values leave out spin–orbit coupling.", "The remaining notes are on the crystal's structure and ground state.", "r²SCAN can give a metal moments that are too large, or that the real one lacks, and can choose the wrong order."], "structure": {"cell": {"a": 6.789, "c": 17.515}, "sites": [["Ni", "3a", 0, 0, 0], ["Co", "3a", 0, 0, 0.5012], ["Pd", "3a", 0, 0, 0.302], ["Pd", "3a", 0, 0, 0.8029], ["Te", "9b", -0.0189, 0.632, 0.2363], ["Te", "9b", 0.0362, 0.3559, 0.0704]], "relaxed_in": "r²SCAN", "starting_structure": "a calculated one from the Alexandria database"}, "values": {"curie_temperature_K": 101, "mean_field_temperature_K": 141, "curie_weiss_temperature_K": 141, "model_keeps_the_order": true, "magnon_bandwidth_meV": 60, "mean_spins_with_what_they_induce_μB": {"Co": 1.66}, "chief_couplings": [{"pair": "Co–Co", "distance_Å": 6.79, "neighbours": 6, "J_meV": 4.05}, {"pair": "Co–Co", "distance_Å": 7.03, "neighbours": 6, "J_meV": 1.83}, {"pair": "Co–Co", "distance_Å": 9.77, "neighbours": 6, "J_meV": 0.58}, {"pair": "Co–Co", "distance_Å": 14.06, "neighbours": 6, "J_meV": -0.24}, {"pair": "Co–Co", "distance_Å": 15.62, "neighbours": 12, "J_meV": -0.2}, {"pair": "Co–Co", "distance_Å": 19.55, "neighbours": 6, "J_meV": -0.8}]}, "ground_state": {"method": "r²SCAN", "program": "dft", "energy_above_hull_meV_per_atom": 82, "magnetic_order": "ferromagnetic"}, "notes_on_the_results": {"notes": ["In this calculation it is a metal. The moment on Ni (0.65 μB) counts as induced, and not as a spin. Induced moments are by Hirshfeld's partitioning.", "All of one atom's couplings add up to: Co +36.4 meV. The model fades them out between 12 and 24 Å, and each sum is of the faded ones, though the chief couplings are given whole.", "Cooled in UppASD, the model ends in a spiral with a period of about 88 Å, 0.02 meV per spin below this order. That gain is only 0.1% of the cooled state's energy. In that state the Co–Co pairs at 7.03 Å that are parallel in this order have a mean cosine of +0.91, and the Co–Co pairs at 15.62 Å that are parallel in this order have a mean cosine of +0.67. That is so near to this order that it counts as the same. But the DFT code, with all the couplings that its k-mesh gives and none faded out, warned that the order is unstable. So it is doubtful that the order holds, though the model keeps it.", "The magnons are from linear spin-wave theory without anisotropy, and some spins twist almost freely, at least in one direction, so no stiffness is given for the long waves. The higher magnons would be broadened by the electrons' spin flips.", "The response is on a k-mesh of 432 points, with a smearing of 0.1 eV.", "A metal's distant couplings converge slowly. In our test on 142 metals of up to 16 atoms, by the force theorem, a k-mesh 1.5 times as fine, with the couplings faded out by 36 Å, changed the mean-field temperature by a median 1%. It changed those stiffnesses and magnon speeds that we would give as values by a median 3%, and one in ten by over 14%, and it reversed the order's stability against small turns in 9 of the metals."]}, "run_times": {"this_property": ["r²SCAN single point (10 atoms, 4×4×4 k-mesh, spin-polarised, light settings): 29 s on 4 vCPUs (Intel Xeon).", "r²SCAN single point with exchange couplings (10 atoms, 432 k-points, spin-polarised): 15 min on 16 vCPUs (Intel Xeon).", "UppASD, classical Heisenberg Monte Carlo temperature scan with the model's ground state and spin waves (1 spin and 121 couplings per cell, supercells of some thousands of spins): 6.2 min on 2 vCPUs (AMD EPYC).", "Together these used 4.2 vCPU-hours."]}}